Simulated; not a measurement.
{"material": "amorphous Ba₀.₈Si₀.₂O₁.₂ on GaN", "family": "amorphous insulators on GaN and silicon carbide", "design": {"channel": "GaN", "host": "Ba", "guest": "Si", "share": 0.2, "nitrogen": 0}, "what": "one periodic stack of amorphous Ba₀.₈Si₀.₂O₁.₂ and GaN(0001), with two interfaces", "formula": "Ba36Ga120H18N120O63Si9", "method": "Quenched from the melt with the learned potential PET-MAD, and partly relaxed in r²SCAN with the channel's inner planes held. The barriers use this stack's line-up, HSE06 edges for the channel, and dielectric-dependent PBE0 edges for the vibrating glass. The channel is two mirrored halves, whose backs are capped with hydrogen and face each other across a gap.", "check_against_measurements": {"summary": "Barriers for holes were compared with 18 photoemission values from three groups, mostly of simple oxides on GaN. A change of insulator within one group's values was 0.63 eV off, against 1.03 eV for predicting no change, but among the metal oxides alone it was hardly better than predicting no change. Barriers for electrons failed the same check (1.6 eV off, no better than no change), and oxynitrides, the interface's own dipole and the other properties are unchecked.", "properties": {"barrier for holes": {"bar": "missed, with an error in a change of 0.63 eV, where 0.5 was allowed and predicting no change gives 1.03", "least_change_taken_as_resolved": "0.65 eV"}}, "failed": {"barrier for electrons": "an error in a change of 1.63 eV, against a bar of 0.50 and 1.60 for predicting no change"}}, "known_limit": "Against 12 measured cases on GaN and SiC, ten of this method's conduction edges were within about 0.8 eV, as often high as low. MgO's was about 3 eV too low, and that of an oxide of Al and Ti 1.5 eV too high. So a change in the barrier for electrons between insulators was no better than predicting none.", "caveats": ["By our own rule, a cell is partly crystallised if its cations' strongest Bragg peak is over half a perfect crystal's. Glassy ones have 0.15 to 0.4 of it, and some lie between.", "The hybrid's gaps of these glasses can miss those of real films by about 2 eV either way. Silica's is 9.9 eV against a measured 8.9 (Afanas'ev and Stesmans, 2000), and MgO's barriers on GaN are 2.3 eV for holes and 0.1 for electrons, against a measured 1.2 and 2.8 (Supardan and colleagues, 2019)."], "quench_ps": 13.8, "partly_crystallised": false, "strongest_bragg_peak_of_the_cations": 0.191, "barriers_ev": {"electrons": 1.329, "holes": 0.426}, "r2scan_gap_at_one_k_point_ev": 1.64, "largest_force_left_ev_angstrom": 0.096, "structure_from_learned_potential": {"lattice_angstrom": [[9.567, 5.524, 0.0], [-9.567, 5.524, 0.0], [0.0, 0.0, 52.094]], "sites_fractional": [["Ga", 0.0084, 0.5039, 0.5393], ["Ga", 0.16, 0.8335, 0.5419], ["Ga", 0.9928, 0.9979, 0.5417], ["Ga", 0.165, 0.3299, 0.538], ["Ga", 0.3359, 0.6755, 0.5424], ["Ga", 0.3426, 0.1701, 0.5407], ["Ga", 0.5007, 0.5001, 0.5281], ["Ga", 0.665, 0.8252, 0.5403], ["Ga", 0.5064, 0.0054, 0.54], ["Ga", 0.6754, 0.3592, 0.5369], ["Ga", 0.8167, 0.6455, 0.537], ["Ga", 0.8347, 0.1741, 0.5385], ["N", 0.1708, 0.6722, 0.5277], ["N", 0.3331, 0.9991, 0.528], ["N", 0.1681, 0.1628, 0.5281], ["N", 0.3321, 0.5019, 0.5271], ["N", 0.5034, 0.8355, 0.5273], ["N", 0.5004, 0.3329, 0.524], ["N", 0.6667, 0.6667, 0.5235], ["N", 0.8284, 0.0017, 0.5277], ["N", 0.6694, 0.1808, 0.5275], ["N", 0.8488, 0.503, 0.5236], ["N", 0.9876, 0.8265, 0.5284], ["N", 0.0035, 0.3357, 0.5257], ["Ga", 0.1672, 0.6681, 0.4899], ["Ga", 0.333, 0.999, 0.49], ["Ga", 0.1667, 0.1651, 0.4898], ["Ga", 0.3296, 0.5009, 0.4882], ["Ga", 0.5004, 0.8334, 0.4898], ["Ga", 0.4995, 0.3297, 0.4869], ["Ga", 0.6698, 0.6702, 0.4867], ["Ga", 0.833, 0.0001, 0.4898], ["Ga", 0.6669, 0.1679, 0.4893], ["Ga", 0.836, 0.5004, 0.4873], ["Ga", 0.9993, 0.833, 0.4901], ["Ga", 0.9996, 0.3339, 0.4886], ["N", 0.0, 0.5, 0.4765], ["N", 0.1667, 0.8333, 0.4765], ["N", 0.0, 0.0, 0.4765], ["N", 0.1667, 0.3333, 0.4765], ["N", 0.3333, 0.6667, 0.4765], ["N", 0.3333, 0.1667, 0.4765], ["N", 0.5, 0.5, 0.4765], ["N", 0.6667, 0.8333, 0.4765], ["N", 0.5, 0.0, 0.4765], ["N", 0.6667, 0.3333, 0.4765], ["N", 0.8333, 0.6667, 0.4765], ["N", 0.8333, 0.1667, 0.4765], ["Ga", 0.0, 0.5, 0.4389], ["Ga", 0.1667, 0.8333, 0.4389], ["Ga", 0.0, 0.0, 0.4389], ["Ga", 0.1667, 0.3333, 0.4389], ["Ga", 0.3333, 0.6667, 0.4389], ["Ga", 0.3333, 0.1667, 0.4389], ["Ga", 0.5, 0.5, 0.4389], ["Ga", 0.6667, 0.8333, 0.4389], ["Ga", 0.5, 0.0, 0.4389], ["Ga", 0.6667, 0.3333, 0.4389], ["Ga", 0.8333, 0.6667, 0.4389], ["Ga", 0.8333, 0.1667, 0.4389], ["N", 0.1667, 0.6667, 0.4266], ["N", 0.3333, 1.0, 0.4266], ["N", 0.1667, 0.1667, 0.4266], ["N", 0.3333, 0.5, 0.4266], ["N", 0.5, 0.8333, 0.4266], ["N", 0.5, 0.3333, 0.4266], ["N", 0.6667, 0.6667, 0.4266], ["N", 0.8333, 1.0, 0.4266], ["N", 0.6667, 0.1667, 0.4266], ["N", 0.8333, 0.5, 0.4266], ["N", 0.0, 0.8333, 0.4266], ["N", 1.0, 0.3333, 0.4266], ["Ga", 0.1667, 0.6667, 0.389], ["Ga", 0.3333, 1.0, 0.389], ["Ga", 0.1667, 0.1667, 0.389], ["Ga", 0.3333, 0.5, 0.389], ["Ga", 0.5, 0.8333, 0.389], ["Ga", 0.5, 0.3333, 0.389], ["Ga", 0.6667, 0.6667, 0.389], ["Ga", 0.8333, 1.0, 0.389], ["Ga", 0.6667, 0.1667, 0.389], ["Ga", 0.8333, 0.5, 0.389], ["Ga", 0.0, 0.8333, 0.389], ["Ga", 1.0, 0.3333, 0.389], ["N", 0.0, 0.5, 0.3767], ["N", 0.1667, 0.8333, 0.3767], ["N", 0.0, 0.0, 0.3767], ["N", 0.1667, 0.3333, 0.3767], ["N", 0.3333, 0.6667, 0.3767], ["N", 0.3333, 0.1667, 0.3767], ["N", 0.5, 0.5, 0.3767], ["N", 0.6667, 0.8333, 0.3767], ["N", 0.5, 0.0, 0.3767], ["N", 0.6667, 0.3333, 0.3767], ["N", 0.8333, 0.6667, 0.3767], ["N", 0.8333, 0.1667, 0.3767], ["Ga", 0.0, 0.5, 0.3392], ["Ga", 0.1667, 0.8333, 0.3392], ["Ga", 0.0, 0.0, 0.3392], ["Ga", 0.1667, 0.3333, 0.3392], ["Ga", 0.3333, 0.6667, 0.3392], ["Ga", 0.3333, 0.1667, 0.3392], ["Ga", 0.5, 0.5, 0.3392], ["Ga", 0.6667, 0.8333, 0.3392], ["Ga", 0.5, 0.0, 0.3392], ["Ga", 0.6667, 0.3333, 0.3392], ["Ga", 0.8333, 0.6667, 0.3392], ["Ga", 0.8333, 0.1667, 0.3392], ["N", 0.1667, 0.6667, 0.3269], ["N", 0.3333, 1.0, 0.3269], ["N", 0.1667, 0.1667, 0.3269], ["N", 0.3333, 0.5, 0.3269], ["N", 0.5, 0.8333, 0.3269], ["N", 0.5, 0.3333, 0.3269], ["N", 0.6667, 0.6667, 0.3269], ["N", 0.8333, 1.0, 0.3269], ["N", 0.6667, 0.1667, 0.3269], ["N", 0.8333, 0.5, 0.3269], ["N", 0.0, 0.8333, 0.3269], ["N", 1.0, 0.3333, 0.3269], ["H", 0.3333, 1.0, 0.3073], ["H", 0.1667, 0.1667, 0.3073], ["H", 0.3333, 0.5, 0.3073], ["H", 0.5, 0.8333, 0.3073], ["H", 0.6667, 0.6667, 0.3073], ["H", 0.6667, 0.1667, 0.3073], ["H", 0.8333, 0.5, 0.3073], ["H", 0.0, 0.8333, 0.3073], ["H", 1.0, 0.3333, 0.3073], ["Ga", 0.9996, 0.4975, 0.0068], ["Ga", 0.1642, 0.8313, 0.0004], ["Ga", 0.9996, 0.9998, 0.0018], ["Ga", 0.1711, 0.3299, 0.9966], ["Ga", 0.3268, 0.66, 0.9973], ["Ga", 0.3264, 0.1589, 0.9999], ["Ga", 0.4919, 0.4968, 0.9995], ["Ga", 0.6604, 0.8289, 0.0096], ["Ga", 0.5072, 0.9994, 0.9973], ["Ga", 0.6616, 0.3338, 0.0008], ["Ga", 0.8337, 0.669, 0.9997], ["Ga", 0.8348, 0.1691, 0.9967], ["N", 0.1647, 0.6666, 0.0127], ["N", 0.3368, 0.9955, 0.0116], ["N", 0.1643, 0.1644, 0.0131], ["N", 0.3309, 0.4997, 0.012], ["N", 0.4924, 0.8279, 0.0126], ["N", 0.4923, 0.3293, 0.012], ["N", 0.6644, 0.662, 0.0131], ["N", 0.8301, 0.9993, 0.0121], ["N", 0.6697, 0.1703, 0.0113], ["N", 0.8322, 0.5009, 0.0124], ["N", 0.9969, 0.8305, 0.0131], ["N", 0.0027, 0.3311, 0.0115], ["Ga", 0.1685, 0.6686, 0.0504], ["Ga", 0.3345, 0.0, 0.0492], ["Ga", 0.1676, 0.1677, 0.0499], ["Ga", 0.3326, 0.4999, 0.0491], ["Ga", 0.4954, 0.8328, 0.0504], ["Ga", 0.498, 0.3323, 0.0496], ["Ga", 0.6662, 0.6633, 0.0509], ["Ga", 0.8357, 0.0029, 0.0505], ["Ga", 0.6671, 0.1666, 0.049], ["Ga", 0.832, 0.5, 0.0506], ["Ga", 0.9999, 0.8328, 0.0502], ["Ga", 0.0011, 0.3308, 0.0497], ["N", 0.0, 0.5, 0.0621], ["N", 0.1667, 0.8333, 0.0621], ["N", 0.0, 0.0, 0.0621], ["N", 0.1667, 0.3333, 0.0621], ["N", 0.3333, 0.6667, 0.0621], ["N", 0.3333, 0.1667, 0.0621], ["N", 0.5, 0.5, 0.0621], ["N", 0.6667, 0.8333, 0.0621], ["N", 0.5, 0.0, 0.0621], ["N", 0.6667, 0.3333, 0.0621], ["N", 0.8333, 0.6667, 0.0621], ["N", 0.8333, 0.1667, 0.0621], ["Ga", 0.0, 0.5, 0.0997], ["Ga", 0.1667, 0.8333, 0.0997], ["Ga", 0.0, 0.0, 0.0997], ["Ga", 0.1667, 0.3333, 0.0997], ["Ga", 0.3333, 0.6667, 0.0997], ["Ga", 0.3333, 0.1667, 0.0997], ["Ga", 0.5, 0.5, 0.0997], ["Ga", 0.6667, 0.8333, 0.0997], ["Ga", 0.5, 0.0, 0.0997], ["Ga", 0.6667, 0.3333, 0.0997], ["Ga", 0.8333, 0.6667, 0.0997], ["Ga", 0.8333, 0.1667, 0.0997], ["N", 0.1667, 0.6667, 0.112], ["N", 0.3333, 1.0, 0.112], ["N", 0.1667, 0.1667, 0.112], ["N", 0.3333, 0.5, 0.112], ["N", 0.5, 0.8333, 0.112], ["N", 0.5, 0.3333, 0.112], ["N", 0.6667, 0.6667, 0.112], ["N", 0.8333, 1.0, 0.112], ["N", 0.6667, 0.1667, 0.112], ["N", 0.8333, 0.5, 0.112], ["N", 0.0, 0.8333, 0.112], ["N", 1.0, 0.3333, 0.112], ["Ga", 0.1667, 0.6667, 0.1496], ["Ga", 0.3333, 1.0, 0.1496], ["Ga", 0.1667, 0.1667, 0.1496], ["Ga", 0.3333, 0.5, 0.1496], ["Ga", 0.5, 0.8333, 0.1496], ["Ga", 0.5, 0.3333, 0.1496], ["Ga", 0.6667, 0.6667, 0.1496], ["Ga", 0.8333, 1.0, 0.1496], ["Ga", 0.6667, 0.1667, 0.1496], ["Ga", 0.8333, 0.5, 0.1496], ["Ga", 0.0, 0.8333, 0.1496], ["Ga", 1.0, 0.3333, 0.1496], ["N", 0.0, 0.5, 0.1619], ["N", 0.1667, 0.8333, 0.1619], ["N", 0.0, 0.0, 0.1619], ["N", 0.1667, 0.3333, 0.1619], ["N", 0.3333, 0.6667, 0.1619], ["N", 0.3333, 0.1667, 0.1619], ["N", 0.5, 0.5, 0.1619], ["N", 0.6667, 0.8333, 0.1619], ["N", 0.5, 0.0, 0.1619], ["N", 0.6667, 0.3333, 0.1619], ["N", 0.8333, 0.6667, 0.1619], ["N", 0.8333, 0.1667, 0.1619], ["Ga", 0.0, 0.5, 0.1994], ["Ga", 0.1667, 0.8333, 0.1994], ["Ga", 0.0, 0.0, 0.1994], ["Ga", 0.1667, 0.3333, 0.1994], ["Ga", 0.3333, 0.6667, 0.1994], ["Ga", 0.3333, 0.1667, 0.1994], ["Ga", 0.5, 0.5, 0.1994], ["Ga", 0.6667, 0.8333, 0.1994], ["Ga", 0.5, 0.0, 0.1994], ["Ga", 0.6667, 0.3333, 0.1994], ["Ga", 0.8333, 0.6667, 0.1994], ["Ga", 0.8333, 0.1667, 0.1994], ["N", 0.1667, 0.6667, 0.2117], ["N", 0.3333, 1.0, 0.2117], ["N", 0.1667, 0.1667, 0.2117], ["N", 0.3333, 0.5, 0.2117], ["N", 0.5, 0.8333, 0.2117], ["N", 0.5, 0.3333, 0.2117], ["N", 0.6667, 0.6667, 0.2117], ["N", 0.8333, 1.0, 0.2117], ["N", 0.6667, 0.1667, 0.2117], ["N", 0.8333, 0.5, 0.2117], ["N", 0.0, 0.8333, 0.2117], ["N", 1.0, 0.3333, 0.2117], ["H", 0.3333, 1.0, 0.2313], ["H", 0.1667, 0.1667, 0.2313], ["H", 0.3333, 0.5, 0.2313], ["H", 0.5, 0.8333, 0.2313], ["H", 0.6667, 0.6667, 0.2313], ["H", 0.6667, 0.1667, 0.2313], ["H", 0.8333, 0.5, 0.2313], ["H", 0.0, 0.8333, 0.2313], ["H", 1.0, 0.3333, 0.2313], ["O", 0.8581, 0.1687, 0.9627], ["Ba", 0.0339, 0.8971, 0.6678], ["O", 0.6563, 0.4994, 0.9231], ["O", 0.5787, 0.8463, 0.8478], ["O", 0.8676, 0.9155, 0.7476], ["O", 0.9827, 0.7981, 0.8257], ["Si", 0.2417, 0.1855, 0.7768], ["Ba", 0.961, 0.3076, 0.8124], ["Ba", 0.6966, 0.3411, 0.8715], ["O", 0.1494, 0.3389, 0.5738], ["Ba", 0.0138, 0.0438, 0.8825], ["Ba", 0.9185, 0.5439, 0.6994], ["Ba", 0.8912, 0.7615, 0.5953], ["O", 0.0031, 0.982, 0.9665], ["O", 0.5523, 0.046, 0.7087], ["O", 0.09, 0.7978, 0.8721], ["O", 0.923, 0.4532, 0.9033], ["O", 0.7111, 0.5015, 0.5644], ["O", 0.5889, 0.071, 0.6349], ["O", 0.5444, 0.0249, 0.5743], ["O", 0.6687, 0.9636, 0.8022], ["Ba", 0.4366, 0.1049, 0.6659], ["O", 0.3469, 0.7068, 0.8973], ["Ba", 0.9259, 0.9589, 0.7997], ["O", 0.5155, 0.1409, 0.9031], ["Si", 0.8579, 0.7639, 0.744], ["O", 0.741, 0.6733, 0.7206], ["Ba", 0.3714, 0.2622, 0.9226], ["Ba", 0.4414, 0.5151, 0.5876], ["Si", 0.1243, 0.8683, 0.8435], ["Ba", 0.0218, 0.1661, 0.7289], ["O", 0.1925, 0.0186, 0.7819], ["Si", 0.013, 0.3444, 0.5855], ["O", 0.5498, 0.9929, 0.9641], ["O", 0.6256, 0.1041, 0.8399], ["O", 0.2118, 0.2987, 0.8924], ["O", 0.1121, 0.2087, 0.7853], ["Ba", 0.1635, 0.4488, 0.9294], ["Ba", 0.5613, 0.6696, 0.8846], ["Ba", 0.3892, 0.7059, 0.8098], ["Ba", 0.6176, 0.9251, 0.7531], ["O", 0.0073, 0.4834, 0.5756], ["O", 0.1377, 0.8343, 0.5766], ["O", 0.2888, 0.1083, 0.9655], ["O", 0.1422, 0.9804, 0.924], ["O", 0.2397, 0.8323, 0.8296], ["O", 0.8778, 0.4559, 0.8314], ["Si", 0.587, 0.6607, 0.7117], ["Ba", 0.7392, 0.9812, 0.6], ["O", 0.2477, 0.8861, 0.6899], ["O", 0.5683, 0.475, 0.8546], ["Ba", 0.3087, 0.3225, 0.8429], ["O", 0.4083, 0.418, 0.631], ["O", 0.6712, 0.7671, 0.5732], ["O", 0.2058, 0.3275, 0.9636], ["Ba", 0.4139, 0.9411, 0.8723], ["Si", 0.6606, 0.5131, 0.9537], ["Ba", 0.3423, 0.7329, 0.6971], ["Ba", 0.6404, 0.6019, 0.6542], ["O", 0.6155, 0.78, 0.6904], ["O", 0.8805, 0.6066, 0.6552], ["O", 0.0221, 0.1244, 0.6819], ["O", 0.1337, 0.835, 0.9651], ["Ba", 0.7529, 0.9059, 0.9485], ["O", 0.3899, 0.2835, 0.7919], ["Si", 0.6557, 0.1897, 0.7253], ["Ba", 0.0551, 0.5799, 0.6318], ["O", 0.8008, 0.1881, 0.731], ["O", 0.2046, 0.4816, 0.8285], ["O", 0.1888, 0.0367, 0.8464], ["O", 0.3483, 0.8404, 0.7716], ["Si", 0.1393, 0.9802, 0.9547], ["Ba", 0.9305, 0.6986, 0.9141], ["O", 0.0179, 0.337, 0.6166], ["O", 0.9743, 0.9971, 0.5765], ["O", 0.803, 0.6544, 0.9642], ["Ba", 0.1109, 0.5664, 0.8669], ["O", 0.0026, 0.7706, 0.7348], ["Ba", 0.2916, 0.9844, 0.7344], ["O", 0.6615, 0.3754, 0.9662], ["Ba", 0.7266, 0.2444, 0.9337], ["O", 0.3982, 0.2183, 0.5742], ["O", 0.8009, 0.8569, 0.6362], ["Ba", 0.6298, 0.2502, 0.5967], ["O", 0.345, 0.674, 0.5771], ["Ba", 0.1931, 0.1392, 0.6028], ["Ba", 0.0935, 0.7463, 0.7845], ["O", 0.5698, 0.1739, 0.7526], ["O", 0.5107, 0.674, 0.737], ["Ba", 0.1949, 0.3541, 0.66], ["O", 0.5002, 0.5076, 0.6985], ["O", 0.6803, 0.3314, 0.711], ["O", 0.2707, 0.2119, 0.7456], ["O", 0.8636, 0.2141, 0.5743], ["Ba", 0.7574, 0.0204, 0.6692], ["Ba", 0.3454, 0.8754, 0.6024], ["Ba", 0.7456, 0.5652, 0.8185], ["O", 0.796, 0.8444, 0.9065], ["Ba", 0.5357, 0.4027, 0.7443], ["O", 0.1357, 0.5392, 0.6741], ["Ba", 0.4532, 0.0767, 0.7993], ["Ba", 0.3453, 0.8583, 0.9358], ["O", 0.5254, 0.5184, 0.9646], ["Si", 0.684, 0.9961, 0.8336], ["O", 0.294, 0.6557, 0.9638], ["O", 0.2213, 0.985, 0.6347], ["O", 0.8507, 0.0648, 0.8407], ["O", 0.8082, 0.678, 0.7712]]}, "structure_after_r2scan": {"lattice_angstrom": [[9.567, 5.524, 0.0], [-9.567, 5.524, 0.0], [0.0, 0.0, 52.094]], "sites_fractional": [["Ga", 0.0072, 0.5028, 0.5393], ["Ga", 0.1582, 0.8311, 0.5416], ["Ga", 0.9936, 0.9986, 0.5419], ["Ga", 0.1643, 0.3303, 0.5378], ["Ga", 0.3358, 0.6753, 0.5424], ["Ga", 0.3393, 0.1698, 0.5412], ["Ga", 0.5016, 0.499, 0.5295], ["Ga", 0.6654, 0.8256, 0.5403], ["Ga", 0.5046, 0.0051, 0.5401], ["Ga", 0.6752, 0.3577, 0.5368], ["Ga", 0.8172, 0.6459, 0.5373], ["Ga", 0.8338, 0.1727, 0.5378], ["N", 0.1703, 0.6704, 0.5275], ["N", 0.3314, 0.999, 0.5282], ["N", 0.1672, 0.1634, 0.5278], ["N", 0.3331, 0.502, 0.5273], ["N", 0.5034, 0.8361, 0.5274], ["N", 0.4996, 0.3314, 0.5243], ["N", 0.6664, 0.6661, 0.5237], ["N", 0.8289, 0.0009, 0.5275], ["N", 0.6684, 0.1795, 0.5273], ["N", 0.848, 0.5029, 0.5236], ["N", 0.9873, 0.8267, 0.5282], ["N", 0.0028, 0.3355, 0.5253], ["Ga", 0.1672, 0.6678, 0.4899], ["Ga", 0.3327, 0.9992, 0.4903], ["Ga", 0.1666, 0.1651, 0.4899], ["Ga", 0.3303, 0.5011, 0.4886], ["Ga", 0.5004, 0.8336, 0.4899], ["Ga", 0.4992, 0.3299, 0.4872], ["Ga", 0.6693, 0.6697, 0.487], ["Ga", 0.8331, 0.9998, 0.4898], ["Ga", 0.6666, 0.1678, 0.4894], ["Ga", 0.8361, 0.5006, 0.4874], ["Ga", 0.9988, 0.833, 0.4901], ["Ga", 0.9998, 0.3341, 0.4885], ["N", 0.0, 0.5, 0.4765], ["N", 0.1667, 0.8333, 0.4765], ["N", 0.0, 0.0, 0.4765], ["N", 0.1667, 0.3333, 0.4765], ["N", 0.3333, 0.6667, 0.4765], ["N", 0.3333, 0.1667, 0.4765], ["N", 0.5, 0.5, 0.4765], ["N", 0.6667, 0.8333, 0.4765], ["N", 0.5, 0.0, 0.4765], ["N", 0.6667, 0.3333, 0.4765], ["N", 0.8333, 0.6667, 0.4765], ["N", 0.8333, 0.1667, 0.4765], ["Ga", 0.0, 0.5, 0.4389], ["Ga", 0.1667, 0.8333, 0.4389], ["Ga", 0.0, 0.0, 0.4389], ["Ga", 0.1667, 0.3333, 0.4389], ["Ga", 0.3333, 0.6667, 0.4389], ["Ga", 0.3333, 0.1667, 0.4389], ["Ga", 0.5, 0.5, 0.4389], ["Ga", 0.6667, 0.8333, 0.4389], ["Ga", 0.5, 0.0, 0.4389], ["Ga", 0.6667, 0.3333, 0.4389], ["Ga", 0.8333, 0.6667, 0.4389], ["Ga", 0.8333, 0.1667, 0.4389], ["N", 0.1667, 0.6667, 0.4266], ["N", 0.3333, 1.0, 0.4266], ["N", 0.1667, 0.1667, 0.4266], ["N", 0.3333, 0.5, 0.4266], ["N", 0.5, 0.8333, 0.4266], ["N", 0.5, 0.3333, 0.4266], ["N", 0.6667, 0.6667, 0.4266], ["N", 0.8333, 1.0, 0.4266], ["N", 0.6667, 0.1667, 0.4266], ["N", 0.8333, 0.5, 0.4266], ["N", 0.0, 0.8333, 0.4266], ["N", 1.0, 0.3333, 0.4266], ["Ga", 0.1667, 0.6667, 0.389], ["Ga", 0.3333, 1.0, 0.389], ["Ga", 0.1667, 0.1667, 0.389], ["Ga", 0.3333, 0.5, 0.389], ["Ga", 0.5, 0.8333, 0.389], ["Ga", 0.5, 0.3333, 0.389], ["Ga", 0.6667, 0.6667, 0.389], ["Ga", 0.8333, 1.0, 0.389], ["Ga", 0.6667, 0.1667, 0.389], ["Ga", 0.8333, 0.5, 0.389], ["Ga", 0.0, 0.8333, 0.389], ["Ga", 1.0, 0.3333, 0.389], ["N", 0.0, 0.5, 0.3767], ["N", 0.1667, 0.8333, 0.3767], ["N", 0.0, 0.0, 0.3767], ["N", 0.1667, 0.3333, 0.3767], ["N", 0.3333, 0.6667, 0.3767], ["N", 0.3333, 0.1667, 0.3767], ["N", 0.5, 0.5, 0.3767], ["N", 0.6667, 0.8333, 0.3767], ["N", 0.5, 0.0, 0.3767], ["N", 0.6667, 0.3333, 0.3767], ["N", 0.8333, 0.6667, 0.3767], ["N", 0.8333, 0.1667, 0.3767], ["Ga", 0.0, 0.5, 0.3392], ["Ga", 0.1667, 0.8333, 0.3392], ["Ga", 0.0, 0.0, 0.3392], ["Ga", 0.1667, 0.3333, 0.3392], ["Ga", 0.3333, 0.6667, 0.3392], ["Ga", 0.3333, 0.1667, 0.3392], ["Ga", 0.5, 0.5, 0.3392], ["Ga", 0.6667, 0.8333, 0.3392], ["Ga", 0.5, 0.0, 0.3392], ["Ga", 0.6667, 0.3333, 0.3392], ["Ga", 0.8333, 0.6667, 0.3392], ["Ga", 0.8333, 0.1667, 0.3392], ["N", 0.1667, 0.6667, 0.3269], ["N", 0.3333, 1.0, 0.3269], ["N", 0.1667, 0.1667, 0.3269], ["N", 0.3333, 0.5, 0.3269], ["N", 0.5, 0.8333, 0.3269], ["N", 0.5, 0.3333, 0.3269], ["N", 0.6667, 0.6667, 0.3269], ["N", 0.8333, 1.0, 0.3269], ["N", 0.6667, 0.1667, 0.3269], ["N", 0.8333, 0.5, 0.3269], ["N", 0.0, 0.8333, 0.3269], ["N", 1.0, 0.3333, 0.3269], ["H", 0.3333, 1.0, 0.3073], ["H", 0.1667, 0.1667, 0.3073], ["H", 0.3333, 0.5, 0.3073], ["H", 0.5, 0.8333, 0.3073], ["H", 0.6667, 0.6667, 0.3073], ["H", 0.6667, 0.1667, 0.3073], ["H", 0.8333, 0.5, 0.3073], ["H", 0.0, 0.8333, 0.3073], ["H", 1.0, 0.3333, 0.3073], ["Ga", 0.001, 0.4984, 0.0064], ["Ga", 0.1656, 0.8321, 1.0], ["Ga", 0.0016, 0.0007, 0.0013], ["Ga", 0.172, 0.3313, 0.9956], ["Ga", 0.3283, 0.6612, 0.9966], ["Ga", 0.328, 0.1599, 0.9996], ["Ga", 0.4935, 0.4968, 0.999], ["Ga", 0.6618, 0.83, 0.0086], ["Ga", 0.5081, 0.0001, 0.9971], ["Ga", 0.6633, 0.3339, 0.0006], ["Ga", 0.8353, 0.6694, 0.9996], ["Ga", 0.8354, 0.1692, 0.9964], ["N", 0.166, 0.6675, 0.0125], ["N", 0.3376, 0.9965, 0.0115], ["N", 0.166, 0.1658, 0.0127], ["N", 0.3326, 0.5004, 0.0116], ["N", 0.494, 0.8288, 0.0125], ["N", 0.4941, 0.3298, 0.0119], ["N", 0.6658, 0.663, 0.0127], ["N", 0.8322, 0.9999, 0.012], ["N", 0.6706, 0.1705, 0.0114], ["N", 0.8335, 0.5016, 0.0124], ["N", 0.9984, 0.8314, 0.0129], ["N", 0.0036, 0.3318, 0.0113], ["Ga", 0.1687, 0.6688, 0.0501], ["Ga", 0.3347, 0.0002, 0.049], ["Ga", 0.1677, 0.168, 0.0495], ["Ga", 0.3326, 0.4999, 0.0487], ["Ga", 0.4956, 0.8328, 0.0501], ["Ga", 0.4981, 0.3323, 0.0494], ["Ga", 0.6661, 0.6636, 0.0506], ["Ga", 0.8358, 0.0028, 0.0502], ["Ga", 0.6671, 0.1666, 0.0489], ["Ga", 0.8322, 0.5001, 0.0504], ["Ga", 0.0001, 0.833, 0.0499], ["Ga", 0.0013, 0.3309, 0.0494], ["N", 0.0, 0.5, 0.0621], ["N", 0.1667, 0.8333, 0.0621], ["N", 0.0, 0.0, 0.0621], ["N", 0.1667, 0.3333, 0.0621], ["N", 0.3333, 0.6667, 0.0621], ["N", 0.3333, 0.1667, 0.0621], ["N", 0.5, 0.5, 0.0621], ["N", 0.6667, 0.8333, 0.0621], ["N", 0.5, 0.0, 0.0621], ["N", 0.6667, 0.3333, 0.0621], ["N", 0.8333, 0.6667, 0.0621], ["N", 0.8333, 0.1667, 0.0621], ["Ga", 0.0, 0.5, 0.0997], ["Ga", 0.1667, 0.8333, 0.0997], ["Ga", 0.0, 0.0, 0.0997], ["Ga", 0.1667, 0.3333, 0.0997], ["Ga", 0.3333, 0.6667, 0.0997], ["Ga", 0.3333, 0.1667, 0.0997], ["Ga", 0.5, 0.5, 0.0997], ["Ga", 0.6667, 0.8333, 0.0997], ["Ga", 0.5, 0.0, 0.0997], ["Ga", 0.6667, 0.3333, 0.0997], ["Ga", 0.8333, 0.6667, 0.0997], ["Ga", 0.8333, 0.1667, 0.0997], ["N", 0.1667, 0.6667, 0.112], ["N", 0.3333, 1.0, 0.112], ["N", 0.1667, 0.1667, 0.112], ["N", 0.3333, 0.5, 0.112], ["N", 0.5, 0.8333, 0.112], ["N", 0.5, 0.3333, 0.112], ["N", 0.6667, 0.6667, 0.112], ["N", 0.8333, 1.0, 0.112], ["N", 0.6667, 0.1667, 0.112], ["N", 0.8333, 0.5, 0.112], ["N", 0.0, 0.8333, 0.112], ["N", 1.0, 0.3333, 0.112], ["Ga", 0.1667, 0.6667, 0.1496], ["Ga", 0.3333, 1.0, 0.1496], ["Ga", 0.1667, 0.1667, 0.1496], ["Ga", 0.3333, 0.5, 0.1496], ["Ga", 0.5, 0.8333, 0.1496], ["Ga", 0.5, 0.3333, 0.1496], ["Ga", 0.6667, 0.6667, 0.1496], ["Ga", 0.8333, 1.0, 0.1496], ["Ga", 0.6667, 0.1667, 0.1496], ["Ga", 0.8333, 0.5, 0.1496], ["Ga", 0.0, 0.8333, 0.1496], ["Ga", 1.0, 0.3333, 0.1496], ["N", 0.0, 0.5, 0.1619], ["N", 0.1667, 0.8333, 0.1619], ["N", 0.0, 0.0, 0.1619], ["N", 0.1667, 0.3333, 0.1619], ["N", 0.3333, 0.6667, 0.1619], ["N", 0.3333, 0.1667, 0.1619], ["N", 0.5, 0.5, 0.1619], ["N", 0.6667, 0.8333, 0.1619], ["N", 0.5, 0.0, 0.1619], ["N", 0.6667, 0.3333, 0.1619], ["N", 0.8333, 0.6667, 0.1619], ["N", 0.8333, 0.1667, 0.1619], ["Ga", 0.0, 0.5, 0.1994], ["Ga", 0.1667, 0.8333, 0.1994], ["Ga", 0.0, 0.0, 0.1994], ["Ga", 0.1667, 0.3333, 0.1994], ["Ga", 0.3333, 0.6667, 0.1994], ["Ga", 0.3333, 0.1667, 0.1994], ["Ga", 0.5, 0.5, 0.1994], ["Ga", 0.6667, 0.8333, 0.1994], ["Ga", 0.5, 0.0, 0.1994], ["Ga", 0.6667, 0.3333, 0.1994], ["Ga", 0.8333, 0.6667, 0.1994], ["Ga", 0.8333, 0.1667, 0.1994], ["N", 0.1667, 0.6667, 0.2117], ["N", 0.3333, 1.0, 0.2117], ["N", 0.1667, 0.1667, 0.2117], ["N", 0.3333, 0.5, 0.2117], ["N", 0.5, 0.8333, 0.2117], ["N", 0.5, 0.3333, 0.2117], ["N", 0.6667, 0.6667, 0.2117], ["N", 0.8333, 1.0, 0.2117], ["N", 0.6667, 0.1667, 0.2117], ["N", 0.8333, 0.5, 0.2117], ["N", 0.0, 0.8333, 0.2117], ["N", 1.0, 0.3333, 0.2117], ["H", 0.3333, 1.0, 0.2313], ["H", 0.1667, 0.1667, 0.2313], ["H", 0.3333, 0.5, 0.2313], ["H", 0.5, 0.8333, 0.2313], ["H", 0.6667, 0.6667, 0.2313], ["H", 0.6667, 0.1667, 0.2313], ["H", 0.8333, 0.5, 0.2313], ["H", 0.0, 0.8333, 0.2313], ["H", 1.0, 0.3333, 0.2313], ["O", 0.8581, 0.1684, 0.9625], ["Ba", 0.0367, 0.8964, 0.6677], ["O", 0.6641, 0.4986, 0.9229], ["O", 0.5763, 0.852, 0.8445], ["O", 0.8595, 0.9127, 0.7451], ["O", 0.9881, 0.8114, 0.8237], ["Si", 0.2326, 0.1887, 0.7748], ["Ba", 0.9642, 0.3144, 0.8116], ["Ba", 0.6996, 0.3452, 0.8701], ["O", 0.1455, 0.3395, 0.5733], ["Ba", 0.0249, 0.0454, 0.8813], ["Ba", 0.906, 0.5219, 0.7001], ["Ba", 0.8942, 0.7663, 0.5963], ["O", 0.0068, 0.9837, 0.966], ["O", 0.5496, 0.0467, 0.7074], ["O", 0.0923, 0.8074, 0.8701], ["O", 0.9318, 0.4609, 0.9024], ["O", 0.7074, 0.5, 0.5642], ["O", 0.5936, 0.0745, 0.6342], ["O", 0.5373, 0.0269, 0.5745], ["O", 0.6641, 0.9755, 0.7994], ["Ba", 0.4406, 0.1097, 0.6649], ["O", 0.3526, 0.7139, 0.896], ["Ba", 0.9169, 0.9598, 0.7971], ["O", 0.521, 0.1437, 0.9026], ["Si", 0.8495, 0.7606, 0.7421], ["O", 0.726, 0.6655, 0.7198], ["Ba", 0.378, 0.2661, 0.9221], ["Ba", 0.4461, 0.5237, 0.5888], ["Si", 0.1304, 0.877, 0.8413], ["Ba", 0.011, 0.1703, 0.7287], ["O", 0.184, 0.0218, 0.7791], ["Si", 0.0056, 0.339, 0.5848], ["O", 0.5514, 0.9946, 0.964], ["O", 0.6232, 0.1113, 0.8381], ["O", 0.2198, 0.3007, 0.891], ["O", 0.1012, 0.2101, 0.7828], ["Ba", 0.1741, 0.4577, 0.927], ["Ba", 0.5665, 0.6823, 0.882], ["Ba", 0.3925, 0.7109, 0.8059], ["Ba", 0.6127, 0.936, 0.7503], ["O", 0.0008, 0.4785, 0.5753], ["O", 0.1299, 0.8211, 0.5759], ["O", 0.2924, 0.1128, 0.9651], ["O", 0.1472, 0.9832, 0.9236], ["O", 0.241, 0.8354, 0.8273], ["O", 0.8831, 0.4656, 0.8313], ["Si", 0.5749, 0.6662, 0.7136], ["Ba", 0.7343, 0.9826, 0.6009], ["O", 0.2494, 0.892, 0.6882], ["O", 0.5748, 0.484, 0.8535], ["Ba", 0.3142, 0.3311, 0.8418], ["O", 0.4213, 0.4323, 0.6332], ["O", 0.6722, 0.7706, 0.5732], ["O", 0.2035, 0.3314, 0.9624], ["Ba", 0.4151, 0.947, 0.8706], ["Si", 0.6658, 0.5119, 0.9535], ["Ba", 0.334, 0.7366, 0.6999], ["Ba", 0.6493, 0.6084, 0.6573], ["O", 0.609, 0.7951, 0.6944], ["O", 0.8818, 0.5994, 0.6555], ["O", 0.0322, 0.1257, 0.6829], ["O", 0.1392, 0.8387, 0.9648], ["Ba", 0.7579, 0.9088, 0.9474], ["O", 0.3797, 0.2849, 0.7903], ["Si", 0.6452, 0.1994, 0.7217], ["Ba", 0.0561, 0.5609, 0.6337], ["O", 0.8057, 0.2273, 0.7241], ["O", 0.2086, 0.49, 0.8264], ["O", 0.2051, 0.0468, 0.8443], ["O", 0.3429, 0.8464, 0.7676], ["Si", 0.1438, 0.9832, 0.9543], ["Ba", 0.9349, 0.7005, 0.9133], ["O", 0.005, 0.324, 0.6156], ["O", 0.9795, 0.0005, 0.5767], ["O", 0.8066, 0.6546, 0.964], ["Ba", 0.1144, 0.5766, 0.8644], ["O", 0.9914, 0.7635, 0.7322], ["Ba", 0.2867, 0.9951, 0.7322], ["O", 0.6682, 0.3749, 0.966], ["Ba", 0.7352, 0.2494, 0.9322], ["O", 0.3872, 0.2208, 0.5748], ["O", 0.7977, 0.8568, 0.6374], ["Ba", 0.623, 0.2518, 0.5972], ["O", 0.3457, 0.6761, 0.5771], ["Ba", 0.186, 0.1575, 0.6054], ["Ba", 0.0895, 0.7497, 0.782], ["O", 0.5708, 0.1835, 0.7502], ["O", 0.5074, 0.6743, 0.7405], ["Ba", 0.237, 0.3675, 0.6693], ["O", 0.4742, 0.5189, 0.699], ["O", 0.64, 0.3247, 0.7059], ["O", 0.2637, 0.2199, 0.7437], ["O", 0.8585, 0.2088, 0.5732], ["Ba", 0.7617, 0.0284, 0.67], ["Ba", 0.3357, 0.877, 0.6025], ["Ba", 0.7521, 0.5769, 0.8179], ["O", 0.8006, 0.8523, 0.9052], ["Ba", 0.5295, 0.4087, 0.7449], ["O", 0.1354, 0.5301, 0.6772], ["Ba", 0.444, 0.0795, 0.798], ["Ba", 0.3515, 0.8653, 0.9348], ["O", 0.5281, 0.5135, 0.9642], ["Si", 0.6812, 0.004, 0.8309], ["O", 0.2979, 0.6608, 0.9631], ["O", 0.2234, 0.9959, 0.6337], ["O", 0.8478, 0.07, 0.8377], ["O", 0.804, 0.6787, 0.7698]]}, "definitions": "The barrier for holes is the channel's valence edge less the insulator's, and that for electrons is the insulator's conduction edge less the channel's. By our own rule, the glass's valence edge passes over one filled level for every 20 anions, which in oxides usually puts it 0.2 to 0.7 eV under the highest, and with nitrogen can put it further. Its conduction edge passes over up to as many empty levels that are spread over fewer than ten atoms.", "run_times": ["r²SCAN and HSE06 on the channel's crystal (4 atoms): 11 s on 16 vCPUs (Intel Xeon).", "melt, quench and vibrations of the glass with PET-MAD, 6 runs (99 atoms): 1,339 to 1,842 s each on 4 vCPUs (AMD EPYC).", "r²SCAN relaxation of the glass in the DFT code, 6 runs (99 atoms): 392 to 1,253 s each on 16 vCPUs (Intel Xeon).", "levels of the glass in the DFT code, once with HSE06 and twice with dielectric-dependent PBE0, 6 runs (99 atoms): 491 to 1,026 s each on 16 vCPUs (Intel Xeon).", "melt and quench of the insulator on the channel with PET-MAD, 10 runs (276 atoms): 1,271 to 3,115 s each on 16 vCPUs (AMD EPYC).", "r²SCAN relaxation of the stack in the DFT code, 10 runs (366 atoms): 627 to 1,611 s each on 16 vCPUs (Intel Xeon)."]}